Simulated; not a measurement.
{"formula": "Ca2MgAuN", "space_group": "P4/mmm", "property": "optical response and colour of a metal", "method": {"name": "r²SCAN", "program": "dft", "known_error": "In our tests on 21 metals, its reflectance near 633 nm missed the measured one by 4 percentage points in the median, but by 19 to 28 in copper, TiN and AuAl₂, and in an earlier test by 38 in VN."}, "notes": ["The spectrum is that of independent particles, without local fields or spin–orbit coupling. The free electrons' damping isn't calculated, but taken as 0.1 eV. The transitions between bands are smeared by 0.1 eV, and their lifetimes, which would smooth peaks and dips, are left out.", "A reflectance is a flat surface's at normal incidence, and the colour is that of its mirror reflection in daylight. They and ε are means over polarisations. The film is free-standing and has that mean ε, and the sunlight is AM1.5G. The sphere is far smaller than the wavelength, and a value for a range is a mean over photon energy. The dip is the lowest clear local minimum from 390 to 750 nm, and its place is only rough.", "r²SCAN puts the filled d bands of Au too high, so any transitions from them begin too low, in a true metal by some tenths of an eV.", "The lowest plasmon is taken as the first energy at which ε₁ rises through zero with an ε₂ under 2, or under 5 if that zero is sharp. The strongest peak of energy loss can lie far higher."], "values": {"unscreened_plasma_energy_of_free_electrons_eV": 4.01, "least_unscreened_plasma_energy_over_polarisations_eV": 3.44, "polarisation_of_plasmon_and_onset": "across c", "lowest_plasmon_eV": 1.88, "interband_onset_eV": null, "width_of_clear_window_above_plasmon_eV": 0.0, "reflectance_percent": {"450 nm": 25, "550 nm": 20, "633 nm": 19, "650 nm": 24}, "permittivity_at_633_nm": {"ε1": 0.21, "ε2": 2.2}, "dip_in_reflectance": {"wavelength_nm": 610, "reflectance_percent": 17}, "interband_ε2": {"0.5 eV": 36, "0.75 eV": 30, "1 eV": 13, "1.25 eV": 6.1, "1.5 eV": 3.6, "2 eV": 2.2, "3 eV": 7.1, "5 eV": 3.9}, "colour_CIELAB": {"L*": 53, "a*": 0, "b*": -10, "C*": 10}, "sunlight_absorbed_by_an_opaque_piece_percent": 47, "daylight_through_a_10_nm_film_percent": 71, "width_of_hyperbolic_range_eV": 0.0, "absorption_of_a_small_sphere_in_water_um2_per_um3": {"400 to 700 nm": 22, "700 to 1350 nm": 21}, "mean_interband_ε2_from_800_to_2500_nm": 16}, "structure": {"cell": {"a": 4.867, "c": 4.187}, "sites": [["Ca", "2e", 0, 0.5, 0.5], ["Mg", "1a", 0, 0, 0], ["Au", "1c", 0.5, 0.5, 0], ["N", "1b", 0, 0, 0.5]], "relaxed_in": "r²SCAN", "starting_structure": "a calculated one from the Alexandria database"}, "ground_state": {"method": "r²SCAN", "program": "dft", "energy_above_hull_meV_per_atom": 87, "magnetic_order": "none"}, "notes_on_the_results": {"notes": ["The free electrons' plasma energy is 4.01 eV (4.3 across c and 3.4 along c). The plasmon is given for light polarised across c, where the crystal conducts best. With the transitions between bands, the lowest plasmon lies at 1.88 eV, where that polarisation's ε₁ rises through zero and ε₂, with the free electrons' part, is 1.5. By axis, the lowest plasmons are: 1.88 eV across c and 2.67 eV (a zero at 2.14 eV is too damped) along c.", "Up to 8 eV, the mean ε₂ of the transitions between bands has a local peak of 9.3 at 3.4 eV. For light polarised across c, the ε₂ of the transitions between bands is already over 1 at 0.3 eV, the lowest energy that is looked at, so no onset is given. It is over 1 at the plasmon, so no clear window, in which it would stay under 1, opens there.", "At 633 nm, by axis, ε is 1.1 + 1.7i across c and −1.5 + 3.3i along c. Depending on the polarisation, it reflects 9% across c and 39% along c, a contrast of 30 points.", "Between 0.5 and 5 eV, a small sphere of it in water absorbs with its most prominent peak at 1.67 eV, where its cross-section for each volume is 71 μm² per μm³ and ε is −3.2 + 1.8i for the polarisation that absorbs most. The sphere's plasmon needs ε₁ near −3.5 and a small ε₂.", "From 3.48 eV to 5.17 eV, ε₁ is negative for one polarisation and positive for another, and that is the widest of several such stretches. But to count as hyperbolic it has to be larger in size than ε₂ in both, and no such range is 0.05 eV wide. Within that stretch it comes nearest at 4.02 eV, where ε is −2.1 + 5.8i across c and 2.2 + 5.7i along c.", "The remaining notes are on the crystal's structure and ground state.", "Spin–orbit coupling takes the ground state's density of states at the Fermi level from 0.48 to 0.34 per eV per atom."]}, "run_times": {"this_property": ["r²SCAN single point with independent-particle optics (5 atoms, 588 k-points, 294-point k-mesh for the optics, 68 bands, k·p interpolation between the k-points): 27 s on 4 vCPUs (AMD EPYC)."]}}